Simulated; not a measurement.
{"formula": "Sr2NbN3", "space_group": "C2/c", "property": "large polarons", "method": {"name": "r²SCAN, by Fröhlich's model and Feynman's solution of it, from the band masses, the Born charges and the vibrations at Γ", "program": "dft", "known_error": "In our tests on six simple semiconductors and halides, the electrons' coupling lay within 20% of the value that follows from measurements in five (listed by Devreese, arXiv:cond-mat/0004497) and was half of it in CuCl (whose measured phonon we took from memory), and holes, edges of d or f bands and compounds of Pb, Bi or Po weren't tested."}, "notes": ["Masses are in electron masses, at the polar phonons' energy from each band edge, and α is the Fröhlich coupling. The model leaves out short-range forces, which can trap a carrier whatever its α.", "Here k is in the reciprocal vectors of the cell that is given.", "The remaining notes are on the crystal's structure and ground state.", "The gap in r²SCAN is typically 20 to 30% too narrow, by our tests."], "caution": "The crystal's structure or ground state is in some doubt; see the notes after the results.", "values": {"electron_frohlich_coupling": null, "electron_polaron_binding_meV": null, "electron_polaron_mass_m_e": null, "hole_frohlich_coupling": 2.88, "hole_polaron_binding_meV": 151, "hole_polaron_mass_m_e": 4.4, "mean_longitudinal_polar_phonon_meV": 50}, "structure": {"cell": {"a": 6.022, "b": 11.237, "c": 12.567, "beta": 92.53}, "sites": [["Sr", "8f", 0.2301, 0.1157, 0.4227], ["Sr", "8f", 0.2414, 0.2017, 0.8578], ["Nb", "8f", 0.2333, 0.4987, 0.3368], ["N", "4e", 0, 0.5874, 0.25], ["N", "4e", 0, 0.998, 0.25], ["N", "8f", 0.1669, 0.338, 0.3749], ["N", "8f", 0.2097, 0.0929, 0.0406]], "relaxed_in": "r²SCAN", "starting_structure": "a calculated one from the Materials Project"}, "ground_state": {"method": "r²SCAN", "program": "dft", "energy_above_hull_meV_per_atom": 0, "magnetic_order": "none"}, "notes_on_the_results": {"notes": ["ε∞ is 5.55 and ε₀ is 14.8, and 1/ε∞ − 1/ε₀, as a mean over directions, is 0.112. The longitudinal polar modes that screen most lie between 23 and 100 meV. One mean stands for them only roughly.", "Electrons, at a point near k = (0.28, 0.99, 0.05): the conductivity mass is 1.1, and α uses ⟨√m⟩² = 1.1. Summed over the polar modes, α is 2.08, and with a mean phonon of 50 meV the length √(ħ/2mω) is 8.1 Å. The polaron is bound by 108 meV, and its mass is 1.6. The conductivity mass and the polaron's mass are unsure, since they depend on how the band is interpolated and averaged between the calculated directions. None of these numbers for the electrons counts as a value, since in r²SCAN another valley at a point near k = (0, 0, 0.44), or a flat stretch of the band, lies within 0.05 eV of their edge, and the model leaves that out.", "Holes, at the zone-boundary point k = (0, 1, 0): the conductivity mass is 2.3, and α uses ⟨√m⟩² = 2.2. Summed over the polar modes, α is 2.88, and with a mean phonon of 50 meV the length √(ħ/2mω) is 5.9 Å. The polaron is bound by 151 meV, and its mass is 4.4. With the band's anisotropy, the coupling adds to the polaron's mass, to first order, as α = 3.23 would in a round band. By direction and band, the masses run from about 1.1 to 3.9 or more, so one mass stands for them only roughly. So heavy a carrier, with so short a length, may really be a small polaron, which this model doesn't describe. Another valley at a point near k = (0.21, 0, 0.46), 0.07 eV further from the gap, is left out.", "Each band within 0.12 eV of an edge is calculated out to 0.4 Å⁻¹ from it, and interpolated smoothly between the calculated directions. The conductivity mass is from the carriers' mean squared speed in those bands, by Boltzmann's weights. Their kT is set to two fifths of the phonons' energy, so that a parabolic band's current would be carried at that energy.", "For the coupling and the range of masses, a band is taken as a parabola in each direction, which understates α and the polaron's mass where it flattens further out. Where it doesn't reach the phonons' energy, the parabola is fitted where it comes nearest to that, and is rough. In the coupling, a split-off band counts by its Boltzmann factor at 300 K, or is left out if it's over 0.04 eV away and flat in some direction. A polaron's mass is the conductivity mass times the factor that Feynman's whole solution gives for the ellipsoid that best fits its band.", "The remaining notes are on the crystal's structure and ground state.", "Learned potentials relaxed some other structures of this formula and put them higher, and DFT didn't calculate them, so one may still be lower."]}, "run_times": {"this_property": ["r²SCAN DFPT Γ-point phonons, permittivity and Born charges with their ground state (24 atoms, 40 k-points, further k-points of its own for the field's response): 2.0 min on 16 vCPUs (AMD EPYC).", "r²SCAN single point with band energies, 6 runs (24 atoms, 24 k-points): from 8 s (bands at 17 k-points) to 40 s (bands at 393 k-points) on 16 vCPUs (AMD EPYC), summing to 2.0 min.", "r²SCAN single point with band energies, 2 runs (24 atoms, 24 k-points): 14 s (bands at 1 k-point) and 27 s (bands at 10 k-points) on 4 vCPUs (AMD EPYC).", "Together these used 67 vCPU-minutes."]}}